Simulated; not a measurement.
{"pair": "Li–K", "atomic_numbers": [3, 19], "series": ["Short-range repulsion between Li and another atom", "Short-range repulsion between K and another atom"], "about": "The energy of two neutral atoms as they're pushed together, over that of the separate atoms in the same method. It sets how an ion scatters and slows in plasma etching, sputtering and implantation. Each value is that of the lowest electronic state found with the nuclei at rest. A real collision can be too fast to stay in that state, and can eject electrons, and in a solid the neighbours change the last few eV.", "method": "All-electron calculations in PySCF, spin-unrestricted, with scalar relativity (spin-free X2C), Gaussian nuclei, density fitting and no spin–orbit coupling. The basis is Dyall's uncontracted all-electron triple-zeta one, to which we added even-tempered diffuse functions, and d and f functions in its gaps. It has no counterpoise correction. Of the functionals, r²SCAN is the main one, and only ωB97M-V has a term for dispersion.", "search": "At each distance r²SCAN searched the spins and the numbers of filled σ, π, δ and φ orbitals, in the like double-zeta basis, with real orbitals and the symmetry C2v. It moved one electron at a time, tried the neighbouring distances' configurations and orbitals, and tried opposite spins on the two atoms. The other methods ranked up to twelve of its configurations within 2 eV of its lowest, in that basis. Its own lowest few and each of theirs were then run in the triple-zeta basis, where each method gives its lowest. They all start from r²SCAN's orbitals, so they can miss a state that it puts higher or lacks, as where Hartree–Fock would part the two spins further, or slide into another of the same symmetry. No solution's stability was tested, so one may be a saddle point, and too high. For each free atom, up to eight within 2 eV were run in every method. A d-block atom was also run from every high-spin filling of its s and d orbitals, and of their hybrids. Under about 100 eV, Hartree–Fock then made a like search of its own for the pair, and gives the lower of its two results. MP2 and CCSD(T) weren't run on that search's states.", "correlated_methods": "CCSD(T) is unrestricted MP2 in the triple-zeta basis, plus the difference between CCSD(T) and MP2 in the double-zeta one, without its highest empty orbitals. For the pair it's the lowest over the configurations that are lowest in r²SCAN, ωB97M-V or MP2. A run with an amplitude over 0.6 has broken down, and isn't counted, for the pair or for an atom. CCSD(T) also needs the same Hartree–Fock determinant in both bases. So under 100 eV it isn't given where a jump in the difference between their MP2 correlation energies suggests otherwise, as at about 0.2% of points. MP2 and CCSD(T) correlate all 22 electrons.", "formulas": "ZBL, Kr–C and Molière aren't calculations of this pair. They're the general screened Coulomb formulas that simulators of sputtering and implantation use, with the last two on Firsov's screening length, as in SDTrimSP's manual (Mutzke et al., report IPP 2019-02).", "numerical_checks": "A sample of 89 pairs was searched again, about twice as widely. Atoms with open d shells are the hardest to search, and there is one such atom in 39 of those pairs, and two in 14. Of the sample's 1845 distances, the second search was over 0.05 eV lower at 5 (at worst by 0.08 eV, for Mg–La at 2.2 Å, or 4% of its energy of 2.11 eV), and the first at 4 (at worst by 0.12 eV, for Br–Zr at 2 Å, or 7.1% of its energy of -1.67 eV). At 24 test geometries of 12 pairs, a much finer grid, exact integrals on the same density, and dropping fewer nearly dependent functions each moved r²SCAN's repulsion by at most 0.004 eV, and at most 0.7%.", "lab_check": "This sort of pair hasn't been checked against measurements, which we have only for pairs of noble gases. Pairs of noble gases missed our check against 26 curves of 14 pairs, which were fitted to the scattering of fast beams between 1954 and 1974, and mostly come from one review (Leonas, Sov. Phys. Usp. 15, 266 (1973)). At the middles of those curves, from 0.4 to 78 eV, r²SCAN's closest approach is off by a mean 5.4% (the mark was 5%, the signed mean is +3.7% and the worst 13%), CCSD(T)'s by 5.4% and the ZBL formula's by 9.7%. In its changes between pairs, of a mean 0.61 Å, r²SCAN is off by 21% (the mark was a third), with the right sign in 219 of the 222 over 0.1 Å.", "free_atoms_in_r²SCAN": {"Li": {"spin": 1, "highest_filled_level_eV": -3.26}, "K": {"spin": 1, "highest_filled_level_eV": -2.59}}, "energies_eV": [{"distance_Å": 0.05, "r²SCAN": 11631.1, "LDA": 11629.7, "PBE0": 11631.6, "ωB97M-V": 11633.2, "Hartree–Fock": 11636.5, "MP2": 11633.6, "CCSD(T)": 11633.6, "ZBL": 11444.3, "Kr–C": 11820.0, "Molière": 11247.6}, {"distance_Å": 0.07, "r²SCAN": 7419.6, "LDA": 7417.3, "PBE0": 7419.9, "ωB97M-V": 7421.5, "Hartree–Fock": 7424.8, "MP2": 7421.6, "CCSD(T)": 7421.6, "ZBL": 7229.8, "Kr–C": 7505.7, "Molière": 7139.4}, {"distance_Å": 0.1, "r²SCAN": 4420.1, "LDA": 4417.3, "PBE0": 4419.9, "ωB97M-V": 4421.1, "Hartree–Fock": 4424.6, "MP2": 4421.1, "CCSD(T)": 4421.2, "ZBL": 4274.8, "Kr–C": 4459.7, "Molière": 4253.0}, {"distance_Å": 0.125, "r²SCAN": 3124.6, "LDA": 3121.6, "PBE0": 3124.2, "ωB97M-V": 3125.1, "Hartree–Fock": 3128.7, "MP2": 3125.2, "CCSD(T)": 3125.3, "ZBL": 3002.6, "Kr–C": 3143.8, "Molière": 3004.3}, {"distance_Å": 0.15, "r²SCAN": 2326.8, "LDA": 2323.5, "PBE0": 2326.4, "ωB97M-V": 2327.1, "Hartree–Fock": 2331.4, "MP2": 2327.4, "CCSD(T)": 2327.5, "ZBL": 2212.5, "Kr–C": 2326.6, "Molière": 2226.7}, {"distance_Å": 0.2, "r²SCAN": 1431.8, "LDA": 1428.2, "PBE0": 1431.7, "ωB97M-V": 1432.3, "Hartree–Fock": 1437.0, "MP2": 1433.0, "CCSD(T)": 1433.1, "ZBL": 1317.7, "Kr–C": 1402.5, "Molière": 1346.0}, {"distance_Å": 0.25, "r²SCAN": 952.0, "LDA": 948.6, "PBE0": 952.0, "ωB97M-V": 952.5, "Hartree–Fock": 957.0, "MP2": 953.4, "CCSD(T)": 953.5, "ZBL": 850.0, "Kr–C": 919.3, "Molière": 887.1}, {"distance_Å": 0.3, "r²SCAN": 656.2, "LDA": 653.2, "PBE0": 656.1, "ωB97M-V": 656.5, "Hartree–Fock": 660.4, "MP2": 657.3, "CCSD(T)": 657.3, "ZBL": 577.8, "Kr–C": 636.5, "Molière": 620.6}, {"distance_Å": 0.35, "r²SCAN": 463.1, "LDA": 460.6, "PBE0": 463.1, "ωB97M-V": 463.4, "Hartree–Fock": 466.6, "MP2": 463.9, "CCSD(T)": 463.9, "ZBL": 408.1, "Kr–C": 458.0, "Molière": 453.6}, {"distance_Å": 0.4, "r²SCAN": 334.5, "LDA": 332.1, "PBE0": 334.5, "ωB97M-V": 334.6, "Hartree–Fock": 337.5, "MP2": 335.1, "CCSD(T)": 335.0, "ZBL": 296.9, "Kr–C": 339.1, "Molière": 342.7}, {"distance_Å": 0.45, "r²SCAN": 247.5, "LDA": 245.4, "PBE0": 247.6, "ωB97M-V": 247.7, "Hartree–Fock": 250.4, "MP2": 248.1, "CCSD(T)": 248.0, "ZBL": 221.2, "Kr–C": 256.6, "Molière": 265.6}, {"distance_Å": 0.5, "r²SCAN": 188.0, "LDA": 186.0, "PBE0": 188.0, "ωB97M-V": 188.1, "Hartree–Fock": 190.7, "MP2": 188.6, "CCSD(T)": 188.4, "ZBL": 168.1, "Kr–C": 197.8, "Molière": 210.1}, {"distance_Å": 0.6, "r²SCAN": 117.2, "LDA": 115.3, "PBE0": 117.2, "ωB97M-V": 117.3, "Hartree–Fock": 119.7, "MP2": 117.9, "CCSD(T)": 117.7, "ZBL": 101.8, "Kr–C": 122.5, "Molière": 137.4}, {"distance_Å": 0.7, "r²SCAN": 79.3, "LDA": 77.28, "PBE0": 79.0, "ωB97M-V": 78.81, "Hartree–Fock": 81.18, "MP2": 79.28, "CCSD(T)": 78.98, "ZBL": 64.78, "Kr–C": 79.31, "Molière": 93.66}, {"distance_Å": 0.8, "r²SCAN": 55.19, "LDA": 53.35, "PBE0": 54.94, "ωB97M-V": 54.76, "Hartree–Fock": 57.18, "MP2": 55.3, "CCSD(T)": 55.04, "ZBL": 42.8, "Kr–C": 53.16, "Molière": 65.65}, {"distance_Å": 0.9, "r²SCAN": 38.46, "LDA": 36.82, "PBE0": 38.23, "ωB97M-V": 38.06, "Hartree–Fock": 40.37, "MP2": 38.55, "CCSD(T)": 38.34, "ZBL": 29.12, "Kr–C": 36.64, "Molière": 46.93}, {"distance_Å": 1.0, "r²SCAN": 26.57, "LDA": 25.15, "PBE0": 26.35, "ωB97M-V": 26.18, "Hartree–Fock": 28.25, "MP2": 26.6, "CCSD(T)": 26.4, "ZBL": 20.28, "Kr–C": 25.84, "Molière": 34.03}, {"distance_Å": 1.1, "r²SCAN": 18.28, "LDA": 17.07, "PBE0": 18.09, "ωB97M-V": 17.92, "Hartree–Fock": 19.73, "MP2": 18.27, "CCSD(T)": 18.07, "ZBL": 14.39, "Kr–C": 18.57, "Molière": 24.96}, {"distance_Å": 1.2, "r²SCAN": 12.65, "LDA": 11.62, "PBE0": 12.49, "ωB97M-V": 12.31, "Hartree–Fock": 13.91, "MP2": 12.61, "CCSD(T)": 12.4, "ZBL": 10.38, "Kr–C": 13.56, "Molière": 18.47}, {"distance_Å": 1.3, "r²SCAN": 8.878, "LDA": 7.995, "PBE0": 8.737, "ωB97M-V": 8.557, "Hartree–Fock": 9.983, "MP2": 8.817, "CCSD(T)": 8.591, "ZBL": 7.587, "Kr–C": 10.03, "Molière": 13.76}, {"distance_Å": 1.4, "r²SCAN": 6.36, "LDA": 5.595, "PBE0": 6.237, "ωB97M-V": 6.055, "Hartree–Fock": 7.328, "MP2": 6.287, "CCSD(T)": 6.046, "ZBL": 5.613, "Kr–C": 7.498, "Molière": 10.32}, {"distance_Å": 1.5, "r²SCAN": 4.669, "LDA": 3.999, "PBE0": 4.561, "ωB97M-V": 4.376, "Hartree–Fock": 5.536, "MP2": 4.59, "CCSD(T)": 4.334, "ZBL": 4.199, "Kr–C": 5.658, "Molière": 7.78}, {"distance_Å": 1.6, "r²SCAN": 3.515, "LDA": 2.918, "PBE0": 3.416, "ωB97M-V": 3.229, "Hartree–Fock": 4.308, "MP2": 3.432, "CCSD(T)": 3.166, "ZBL": 3.172, "Kr–C": 4.302, "Molière": 5.891}, {"distance_Å": 1.8, "r²SCAN": 2.104, "LDA": 1.6, "PBE0": 2.012, "ωB97M-V": 1.818, "Hartree–Fock": 2.816, "MP2": 2.024, "CCSD(T)": 1.749, "ZBL": 1.86, "Kr–C": 2.533, "Molière": 3.416}, {"distance_Å": 2.0, "r²SCAN": 1.267, "LDA": 0.805, "PBE0": 1.168, "ωB97M-V": 0.966, "Hartree–Fock": 1.955, "MP2": 1.195, "CCSD(T)": 0.923, "ZBL": 1.127, "Kr–C": 1.519, "Molière": 2.006}, {"distance_Å": 2.2, "r²SCAN": 0.679, "LDA": 0.238, "PBE0": 0.568, "ωB97M-V": 0.358, "Hartree–Fock": 1.36, "MP2": 0.614, "CCSD(T)": 0.35, "ZBL": 0.703, "Kr–C": 0.924, "Molière": 1.189}, {"distance_Å": 2.4, "r²SCAN": 0.237, "LDA": -0.179, "PBE0": 0.118, "ωB97M-V": -0.094, "Hartree–Fock": 0.904, "MP2": 0.179, "CCSD(T)": -0.075, "ZBL": 0.449, "Kr–C": 0.568, "Molière": 0.711}, {"distance_Å": 2.6, "r²SCAN": -0.093, "LDA": -0.474, "PBE0": -0.209, "ωB97M-V": -0.413, "Hartree–Fock": 0.554, "MP2": -0.136, "CCSD(T)": -0.382, "ZBL": 0.294, "Kr–C": 0.352, "Molière": 0.428}, {"distance_Å": 2.8, "r²SCAN": -0.325, "LDA": -0.664, "PBE0": -0.43, "ωB97M-V": -0.614, "Hartree–Fock": 0.299, "MP2": -0.345, "CCSD(T)": -0.587, "ZBL": 0.196, "Kr–C": 0.22, "Molière": 0.259}], "closest_approach": {"about": "The turning point of a head-on collision with that energy in the centre-of-mass frame, by interpolating each method's energies.", "values": [{"energy_eV": 1, "distance_Å": {"r²SCAN": 2.083, "LDA": 1.943, "PBE0": 2.05, "ωB97M-V": 1.99, "Hartree–Fock": 2.354, "MP2": 2.06, "CCSD(T)": 1.978, "ZBL": 2.05, "Kr–C": 2.168, "Molière": 2.267}, "formulas'_errors_in_%_of_r²SCAN's_distance": {"ZBL": -1.6, "Kr–C": 4.1, "Molière": 8.8}, "of_the_methods_but_Hartree–Fock": {"spread_in_%_of_r²SCAN's_distance": 6.7, "against_ZBL": "they disagree on the sign"}}, {"energy_eV": 3, "distance_Å": {"r²SCAN": 1.66, "LDA": 1.591, "PBE0": 1.648, "ωB97M-V": 1.625, "Hartree–Fock": 1.768, "MP2": 1.649, "CCSD(T)": 1.618, "ZBL": 1.62, "Kr–C": 1.735, "Molière": 1.848}, "formulas'_errors_in_%_of_r²SCAN's_distance": {"ZBL": -2.4, "Kr–C": 4.5, "Molière": 11.4}, "of_the_methods_but_Hartree–Fock": {"spread_in_%_of_r²SCAN's_distance": 4.2, "against_ZBL": "they disagree on the sign"}}, {"energy_eV": 10, "distance_Å": {"r²SCAN": 1.266, "LDA": 1.24, "PBE0": 1.262, "ωB97M-V": 1.257, "Hartree–Fock": 1.299, "MP2": 1.264, "CCSD(T)": 1.258, "ZBL": 1.212, "Kr–C": 1.301, "Molière": 1.411}, "formulas'_errors_in_%_of_r²SCAN's_distance": {"ZBL": -4.3, "Kr–C": 2.8, "Molière": 11.5}, "of_the_methods_but_Hartree–Fock": {"spread_in_%_of_r²SCAN's_distance": 2.1, "against_ZBL": "all stop the atoms farther apart"}}, {"energy_eV": 30, "distance_Å": {"r²SCAN": 0.967, "LDA": 0.954, "PBE0": 0.965, "ωB97M-V": 0.964, "Hartree–Fock": 0.983, "MP2": 0.968, "CCSD(T)": 0.966, "ZBL": 0.892, "Kr–C": 0.957, "Molière": 1.04}, "formulas'_errors_in_%_of_r²SCAN's_distance": {"ZBL": -7.8, "Kr–C": -1.1, "Molière": 7.5}, "of_the_methods_but_Hartree–Fock": {"spread_in_%_of_r²SCAN's_distance": 1.4, "against_ZBL": "all stop the atoms farther apart"}}, {"energy_eV": 100, "distance_Å": {"r²SCAN": 0.639, "LDA": 0.634, "PBE0": 0.639, "ωB97M-V": 0.639, "Hartree–Fock": 0.644, "MP2": 0.64, "CCSD(T)": 0.639, "ZBL": 0.604, "Kr–C": 0.646, "Molière": 0.682}, "formulas'_errors_in_%_of_r²SCAN's_distance": {"ZBL": -5.5, "Kr–C": 1.0, "Molière": 6.8}, "of_the_methods_but_Hartree–Fock": {"spread_in_%_of_r²SCAN's_distance": 0.9, "against_ZBL": "all stop the atoms farther apart"}}, {"energy_eV": 300, "distance_Å": {"r²SCAN": 0.4176, "LDA": 0.4164, "PBE0": 0.4176, "ωB97M-V": 0.4177, "Hartree–Fock": 0.4192, "MP2": 0.4179, "CCSD(T)": 0.4179, "ZBL": 0.3983, "Kr–C": 0.4215, "Molière": 0.4256}, "formulas'_errors_in_%_of_r²SCAN's_distance": {"ZBL": -4.6, "Kr–C": 0.9, "Molière": 1.9}, "of_the_methods_but_Hartree–Fock": {"spread_in_%_of_r²SCAN's_distance": 0.4, "against_ZBL": "all stop the atoms farther apart"}}, {"energy_eV": 1000, "distance_Å": {"r²SCAN": 0.2437, "LDA": 0.2432, "PBE0": 0.2437, "ωB97M-V": 0.2437, "Hartree–Fock": 0.2443, "MP2": 0.2439, "CCSD(T)": 0.2439, "ZBL": 0.2306, "Kr–C": 0.2394, "Molière": 0.2348}, "formulas'_errors_in_%_of_r²SCAN's_distance": {"ZBL": -5.4, "Kr–C": -1.7, "Molière": -3.7}, "of_the_methods_but_Hartree–Fock": {"spread_in_%_of_r²SCAN's_distance": 0.3, "against_ZBL": "all stop the atoms farther apart"}}, {"energy_eV": 3000, "distance_Å": {"r²SCAN": 0.1282, "LDA": 0.1282, "PBE0": 0.1282, "ωB97M-V": 0.1283, "Hartree–Fock": 0.1284, "MP2": 0.1283, "CCSD(T)": 0.1283, "ZBL": 0.1251, "Kr–C": 0.1287, "Molière": 0.1251}, "formulas'_errors_in_%_of_r²SCAN's_distance": {"ZBL": -2.5, "Kr–C": 0.3, "Molière": -2.4}, "of_the_methods_but_Hartree–Fock": {"spread_in_%_of_r²SCAN's_distance": 0.1, "against_ZBL": "all stop the atoms farther apart"}}]}, "momentum_transfer_cross_section": {"about": "The classical scattering integral of 1 − cos θ over the impact area, at that energy in the centre-of-mass frame, by our own quadrature. A calculated curve counts only where it's positive, so the pair's attraction is left out. The nuclear stopping is the energy that the moving atom loses to one at rest, integrated over the impact area, and so is that area times half its loss in a head-on collision. It's for the elements' mean masses, and leaves out electronic stopping.", "values": [{"energy_eV": 100, "area_Å²": {"r²SCAN": 1.74, "LDA": 1.71, "PBE0": 1.74, "ωB97M-V": 1.74, "Hartree–Fock": 1.78, "MP2": 1.74, "CCSD(T)": 1.74, "ZBL": 1.49, "Kr–C": 1.71, "Molière": 1.98}, "formulas'_errors_in_%_of_r²SCAN's_area": {"ZBL": -14.3, "Kr–C": -1.6, "Molière": 13.7}, "nuclear_stopping": {"Li on K": {"energy_in_the_laboratory_eV": 118, "eV_Å²": {"r²SCAN": 52.5, "ZBL": 45.0}}, "K on Li": {"energy_in_the_laboratory_eV": 663, "eV_Å²": {"r²SCAN": 296.0, "ZBL": 254.0}}}}, {"energy_eV": 300, "area_Å²": {"r²SCAN": 0.76, "LDA": 0.753, "PBE0": 0.759, "ωB97M-V": 0.76, "Hartree–Fock": 0.768, "MP2": 0.762, "CCSD(T)": 0.761, "ZBL": 0.688, "Kr–C": 0.78, "Molière": 0.835}, "formulas'_errors_in_%_of_r²SCAN's_area": {"ZBL": -9.4, "Kr–C": 2.7, "Molière": 9.9}, "nuclear_stopping": {"Li on K": {"energy_in_the_laboratory_eV": 353, "eV_Å²": {"r²SCAN": 68.7, "ZBL": 62.2}}, "K on Li": {"energy_in_the_laboratory_eV": 1990, "eV_Å²": {"r²SCAN": 387.0, "ZBL": 351.0}}}}, {"energy_eV": 1000, "area_Å²": {"r²SCAN": 0.283, "LDA": 0.282, "PBE0": 0.283, "ωB97M-V": 0.283, "Hartree–Fock": 0.285, "MP2": 0.283, "CCSD(T)": 0.283, "ZBL": 0.253, "Kr–C": 0.278, "Molière": 0.275}, "formulas'_errors_in_%_of_r²SCAN's_area": {"ZBL": -10.4, "Kr–C": -1.6, "Molière": -2.7}, "nuclear_stopping": {"Li on K": {"energy_in_the_laboratory_eV": 1178, "eV_Å²": {"r²SCAN": 85.3, "ZBL": 76.4}}, "K on Li": {"energy_in_the_laboratory_eV": 6634, "eV_Å²": {"r²SCAN": 480.0, "ZBL": 430.0}}}}, {"energy_eV": 3000, "area_Å²": {"r²SCAN": 0.0919, "LDA": 0.0917, "PBE0": 0.0919, "ωB97M-V": 0.092, "Hartree–Fock": 0.0922, "MP2": 0.092, "CCSD(T)": 0.092, "ZBL": 0.0848, "Kr–C": 0.0907, "Molière": 0.0869}, "formulas'_errors_in_%_of_r²SCAN's_area": {"ZBL": -7.8, "Kr–C": -1.3, "Molière": -5.5}, "nuclear_stopping": {"Li on K": {"energy_in_the_laboratory_eV": 3533, "eV_Å²": {"r²SCAN": 83.1, "ZBL": 76.7}}, "K on Li": {"energy_in_the_laboratory_eV": 19901, "eV_Å²": {"r²SCAN": 468.0, "ZBL": 432.0}}}}]}, "electronic_states": {"about": "In r²SCAN. The screening is the energy as a share of the bare nuclei's repulsion. The spin is the excess of electrons with one spin over those with the other, or 2S. Where S² is well over S(S + 1), the determinant mixes several spin states, and its spin needn't be the true ground state's. Other methods' spins are given where their lowest configuration's differs. A dipole is positive if the second atom's end is. The next configuration's energy is over the lowest's, and is given only where one that was run lies within 1 eV. It has to differ in its numbers of σ, π, δ or φ electrons, or of doubly filled orbitals.", "values": [{"distance_Å": 0.05, "screening": 0.709, "electrons": "12 σ, 9 π, 1 δ", "spin": 4, "S²": 6.0, "highest_filled_level_eV": -2.99, "dipole_D": 1.11, "next_configuration_eV": 0.09, "starts_tried": 21}, {"distance_Å": 0.07, "screening": 0.633, "electrons": "12 σ, 9 π, 1 δ", "spin": 4, "S²": 6.0, "highest_filled_level_eV": -2.91, "dipole_D": 1.74, "next_configuration_eV": 0.24, "starts_tried": 24}, {"distance_Å": 0.1, "screening": 0.539, "electrons": "12 σ, 10 π", "spin": 4, "S²": 6.0, "highest_filled_level_eV": -3.26, "dipole_D": 1.75, "next_configuration_eV": 0.46, "starts_tried": 16}, {"distance_Å": 0.125, "screening": 0.476, "electrons": "12 σ, 10 π", "spin": 4, "S²": 6.0, "highest_filled_level_eV": -3.35, "dipole_D": 1.74, "spin_in_other_methods": {"ωB97M-V": 2}, "next_configuration_eV": 0.07, "starts_tried": 22}, {"distance_Å": 0.15, "screening": 0.425, "electrons": "13 σ, 9 π", "spin": 2, "S²": 2.01, "highest_filled_level_eV": -2.93, "dipole_D": 1.6, "starts_tried": 20}, {"distance_Å": 0.2, "screening": 0.349, "electrons": "13 σ, 9 π", "spin": 2, "S²": 2.0, "highest_filled_level_eV": -2.99, "dipole_D": 1.5, "starts_tried": 16}, {"distance_Å": 0.25, "screening": 0.29, "electrons": "13 σ, 9 π", "spin": 2, "S²": 2.0, "highest_filled_level_eV": -3.07, "dipole_D": 1.38, "next_configuration_eV": 0.96, "starts_tried": 16}, {"distance_Å": 0.3, "screening": 0.24, "electrons": "13 σ, 9 π", "spin": 2, "S²": 2.0, "highest_filled_level_eV": -3.0, "dipole_D": 1.2, "next_configuration_eV": 0.55, "starts_tried": 16}, {"distance_Å": 0.35, "screening": 0.197, "electrons": "13 σ, 9 π", "spin": 2, "S²": 2.0, "highest_filled_level_eV": -2.96, "dipole_D": 1.07, "next_configuration_eV": 0.27, "starts_tried": 16}, {"distance_Å": 0.4, "screening": 0.163, "electrons": "13 σ, 9 π", "spin": 2, "S²": 2.0, "highest_filled_level_eV": -2.96, "dipole_D": 1.0, "next_configuration_eV": 0.16, "starts_tried": 15}, {"distance_Å": 0.45, "screening": 0.136, "electrons": "13 σ, 9 π", "spin": 2, "S²": 2.0, "highest_filled_level_eV": -2.98, "dipole_D": 1.06, "next_configuration_eV": 0.21, "starts_tried": 15}, {"distance_Å": 0.5, "screening": 0.115, "electrons": "13 σ, 9 π", "spin": 2, "S²": 2.0, "highest_filled_level_eV": -3.05, "dipole_D": 1.2, "next_configuration_eV": 0.43, "starts_tried": 15}, {"distance_Å": 0.6, "screening": 0.0857, "electrons": "13 σ, 9 π", "spin": 2, "S²": 2.0, "highest_filled_level_eV": -2.72, "dipole_D": 1.39, "next_configuration_eV": 0.85, "starts_tried": 17}, {"distance_Å": 0.7, "screening": 0.0676, "electrons": "14 σ, 8 π", "spin": 0, "S²": 0.0, "highest_filled_level_eV": -3.81, "dipole_D": 4.12, "next_configuration_eV": 0.2, "starts_tried": 11}, {"distance_Å": 0.8, "screening": 0.0538, "electrons": "14 σ, 8 π", "spin": 0, "S²": 0.0, "highest_filled_level_eV": -3.8, "dipole_D": 4.64, "next_configuration_eV": 0.82, "starts_tried": 8}, {"distance_Å": 0.9, "screening": 0.0422, "electrons": "14 σ, 8 π", "spin": 0, "S²": 0.0, "highest_filled_level_eV": -3.7, "dipole_D": 4.75, "next_configuration_eV": 0.99, "starts_tried": 8}, {"distance_Å": 1.0, "screening": 0.0324, "electrons": "14 σ, 8 π", "spin": 0, "S²": 0.0, "highest_filled_level_eV": -3.59, "dipole_D": 4.66, "next_configuration_eV": 0.94, "starts_tried": 8}, {"distance_Å": 1.1, "screening": 0.0245, "electrons": "14 σ, 8 π", "spin": 0, "S²": 0.0, "highest_filled_level_eV": -3.51, "dipole_D": 4.49, "next_configuration_eV": 0.81, "starts_tried": 8}, {"distance_Å": 1.2, "screening": 0.0185, "electrons": "14 σ, 8 π", "spin": 0, "S²": 0.0, "highest_filled_level_eV": -3.45, "dipole_D": 4.27, "next_configuration_eV": 0.68, "starts_tried": 12}, {"distance_Å": 1.3, "screening": 0.0141, "electrons": "14 σ, 8 π", "spin": 0, "S²": 0.0, "highest_filled_level_eV": -3.41, "dipole_D": 4.03, "next_configuration_eV": 0.56, "starts_tried": 12}, {"distance_Å": 1.4, "screening": 0.0108, "electrons": "14 σ, 8 π", "spin": 0, "S²": 0.0, "highest_filled_level_eV": -3.38, "dipole_D": 3.79, "next_configuration_eV": 0.48, "starts_tried": 12}, {"distance_Å": 1.5, "screening": 0.00853, "electrons": "14 σ, 8 π", "spin": 0, "S²": 0.0, "highest_filled_level_eV": -3.35, "dipole_D": 3.55, "next_configuration_eV": 0.42, "starts_tried": 12}, {"distance_Å": 1.6, "screening": 0.00685, "electrons": "14 σ, 8 π", "spin": 0, "S²": 0.0, "highest_filled_level_eV": -3.33, "dipole_D": 3.34, "next_configuration_eV": 0.38, "starts_tried": 12}, {"distance_Å": 1.8, "screening": 0.00461, "electrons": "14 σ, 8 π", "spin": 0, "S²": 0.01, "highest_filled_level_eV": -3.27, "dipole_D": 2.99, "next_configuration_eV": 0.39, "starts_tried": 12}, {"distance_Å": 2.0, "screening": 0.00309, "electrons": "14 σ, 8 π", "spin": 0, "S²": 0.0, "highest_filled_level_eV": -3.22, "dipole_D": 2.82, "next_configuration_eV": 0.47, "starts_tried": 8}, {"distance_Å": 2.2, "screening": 0.00182, "electrons": "14 σ, 8 π", "spin": 0, "S²": 0.0, "highest_filled_level_eV": -3.14, "dipole_D": 2.75, "next_configuration_eV": 0.58, "starts_tried": 8}, {"distance_Å": 2.4, "screening": 0.000693, "electrons": "14 σ, 8 π", "spin": 0, "S²": 0.0, "highest_filled_level_eV": -3.07, "dipole_D": 2.77, "next_configuration_eV": 0.69, "starts_tried": 8}, {"distance_Å": 2.6, "screening": -0.000295, "electrons": "14 σ, 8 π", "spin": 0, "S²": 0.0, "highest_filled_level_eV": -3.0, "dipole_D": 2.84, "next_configuration_eV": 0.8, "starts_tried": 8}, {"distance_Å": 2.8, "screening": -0.00111, "electrons": "14 σ, 8 π", "spin": 0, "S²": 0.0, "highest_filled_level_eV": -2.93, "dipole_D": 2.95, "next_configuration_eV": 0.82, "starts_tried": 8}]}, "convergence_with_the_basis": [{"distance_Å": 0.125, "r²SCAN_eV": {"double_zeta": 3130.2, "triple_zeta": 3124.6, "quadruple_zeta": 3122.8}, "triple_over_quadruple_in_%": 0.1}, {"distance_Å": 0.4, "r²SCAN_eV": {"double_zeta": 335.7, "triple_zeta": 334.5, "quadruple_zeta": 334.4}, "triple_over_quadruple_in_%": 0.0}, {"distance_Å": 1.0, "r²SCAN_eV": {"double_zeta": 26.84, "triple_zeta": 26.57, "quadruple_zeta": 26.55}, "triple_over_quadruple_in_%": 0.1}, {"distance_Å": 1.6, "r²SCAN_eV": {"double_zeta": 3.572, "triple_zeta": 3.515, "quadruple_zeta": 3.509}, "triple_over_quadruple_in_%": 0.2}], "against_VASP": {"about": "How close VASP's PAW files can come. These are other runs than those above: r²SCAN without spin and with Fermi smearing of 0.3 eV, for the pair and its atoms, so that both codes treat spin and occupations alike. The values are free energies. VASP had its PBE-made files, a cubic box of 11 Å and the stated cutoff. Its error is against PySCF with all electrons, and includes those of its frozen cores, its overlapping spheres, its cutoff and its box, and that of PySCF's basis. The box's reached 3.5% in tests with Cs, at 3 eV. VASP's error is given as a percentage only where the all-electron repulsion is over 3 eV. A null is a run that didn't converge or finish, as VASP's may not where its spheres overlap far.", "values": [{"distance_Å": 0.45, "all_electrons_eV": 247.8, "VASP_eV": {"Li and K_pv at 400 eV": 87.58, "Li_sv and K_sv at 500 eV": null, "Li_AE_GW and K_sv_GW at 900 eV": 302.9}, "error_in_%": {"Li and K_pv at 400 eV": -64.7, "Li_AE_GW and K_sv_GW at 900 eV": 22.2}}, {"distance_Å": 0.5, "all_electrons_eV": 188.3, "VASP_eV": {"Li and K_pv at 400 eV": 68.86, "Li_sv and K_sv at 500 eV": null, "Li_AE_GW and K_sv_GW at 900 eV": 240.8}, "error_in_%": {"Li and K_pv at 400 eV": -63.4, "Li_AE_GW and K_sv_GW at 900 eV": 27.9}}, {"distance_Å": 0.6, "all_electrons_eV": 117.5, "VASP_eV": {"Li and K_pv at 400 eV": 43.43, "Li_sv and K_sv at 500 eV": 87.39, "Li_AE_GW and K_sv_GW at 900 eV": 152.4}, "error_in_%": {"Li and K_pv at 400 eV": -63.0, "Li_sv and K_sv at 500 eV": -25.6, "Li_AE_GW and K_sv_GW at 900 eV": 29.7}}, {"distance_Å": 0.7, "all_electrons_eV": 79.23, "VASP_eV": {"Li and K_pv at 400 eV": 28.34, "Li_sv and K_sv at 500 eV": 30.15, "Li_AE_GW and K_sv_GW at 900 eV": 96.65}, "error_in_%": {"Li and K_pv at 400 eV": -64.2, "Li_sv and K_sv at 500 eV": -62.0, "Li_AE_GW and K_sv_GW at 900 eV": 22.0}}, {"distance_Å": 0.8, "all_electrons_eV": 55.27, "VASP_eV": {"Li and K_pv at 400 eV": 19.46, "Li_sv and K_sv at 500 eV": 0.625, "Li_AE_GW and K_sv_GW at 900 eV": 61.6}, "error_in_%": {"Li and K_pv at 400 eV": -64.8, "Li_sv and K_sv at 500 eV": -98.9, "Li_AE_GW and K_sv_GW at 900 eV": 11.5}}, {"distance_Å": 0.9, "all_electrons_eV": 38.57, "VASP_eV": {"Li and K_pv at 400 eV": 14.26, "Li_sv and K_sv at 500 eV": -6.678, "Li_AE_GW and K_sv_GW at 900 eV": 39.98}, "error_in_%": {"Li and K_pv at 400 eV": -63.0, "Li_sv and K_sv at 500 eV": -117.3, "Li_AE_GW and K_sv_GW at 900 eV": 3.7}}, {"distance_Å": 1.0, "all_electrons_eV": 26.68, "VASP_eV": {"Li and K_pv at 400 eV": 11.11, "Li_sv and K_sv at 500 eV": 8.466, "Li_AE_GW and K_sv_GW at 900 eV": 26.73}, "error_in_%": {"Li and K_pv at 400 eV": -58.3, "Li_sv and K_sv at 500 eV": -68.3, "Li_AE_GW and K_sv_GW at 900 eV": 0.2}}, {"distance_Å": 1.1, "all_electrons_eV": 18.38, "VASP_eV": {"Li and K_pv at 400 eV": 9.01, "Li_sv and K_sv at 500 eV": 20.07, "Li_AE_GW and K_sv_GW at 900 eV": 18.3}, "error_in_%": {"Li and K_pv at 400 eV": -51.0, "Li_sv and K_sv at 500 eV": 9.2, "Li_AE_GW and K_sv_GW at 900 eV": -0.5}}, {"distance_Å": 1.2, "all_electrons_eV": 12.73, "VASP_eV": {"Li and K_pv at 400 eV": 7.421, "Li_sv and K_sv at 500 eV": 15.43, "Li_AE_GW and K_sv_GW at 900 eV": 12.7}, "error_in_%": {"Li and K_pv at 400 eV": -41.7, "Li_sv and K_sv at 500 eV": 21.2, "Li_AE_GW and K_sv_GW at 900 eV": -0.2}}, {"distance_Å": 1.3, "all_electrons_eV": 8.934, "VASP_eV": {"Li and K_pv at 400 eV": 6.114, "Li_sv and K_sv at 500 eV": 10.5, "Li_AE_GW and K_sv_GW at 900 eV": 8.948}, "error_in_%": {"Li and K_pv at 400 eV": -31.6, "Li_sv and K_sv at 500 eV": 17.5, "Li_AE_GW and K_sv_GW at 900 eV": 0.1}}, {"distance_Å": 1.4, "all_electrons_eV": 6.395, "VASP_eV": {"Li and K_pv at 400 eV": 5.004, "Li_sv and K_sv at 500 eV": 7.162, "Li_AE_GW and K_sv_GW at 900 eV": 6.434}, "error_in_%": {"Li and K_pv at 400 eV": -21.8, "Li_sv and K_sv at 500 eV": 12.0, "Li_AE_GW and K_sv_GW at 900 eV": 0.6}}, {"distance_Å": 1.5, "all_electrons_eV": 4.687, "VASP_eV": {"Li and K_pv at 400 eV": 4.065, "Li_sv and K_sv at 500 eV": 5.008, "Li_AE_GW and K_sv_GW at 900 eV": 4.738}, "error_in_%": {"Li and K_pv at 400 eV": -13.3, "Li_sv and K_sv at 500 eV": 6.8, "Li_AE_GW and K_sv_GW at 900 eV": 1.1}}, {"distance_Å": 1.6, "all_electrons_eV": 3.521, "VASP_eV": {"Li and K_pv at 400 eV": 3.282, "Li_sv and K_sv at 500 eV": 3.65, "Li_AE_GW and K_sv_GW at 900 eV": 3.573}, "error_in_%": {"Li and K_pv at 400 eV": -6.8, "Li_sv and K_sv at 500 eV": 3.7, "Li_AE_GW and K_sv_GW at 900 eV": 1.5}}]}, "run_times": ["a free atom's levels in PySCF, in r²SCAN and then Hartree–Fock, to choose its frozen core, 2 runs (1 atoms): 3 s each on 16 vCPUs (AMD EPYC).", "all-electron runs of a free atom in PySCF: a search of its configurations in r²SCAN, and then LDA, PBE0, ωB97M-V, Hartree–Fock, MP2 and CCSD(T), 2 runs (1 atoms): 7 to 16 s each on 16 vCPUs (AMD EPYC).", "all-electron runs of the pair at each distance in PySCF: a search of its configurations in r²SCAN, and then LDA, PBE0, ωB97M-V, Hartree–Fock, MP2 and CCSD(T) (2 atoms): 914 s on 16 vCPUs (AMD EPYC).", "a search of the pair's configurations, in all-electron Hartree–Fock in PySCF (2 atoms): 66 s on 16 vCPUs (Intel Xeon).", "all-electron r²SCAN single points without spin in PySCF, of the pair and its atoms (2 atoms): 29 s on 16 vCPUs (Intel Xeon)."]}